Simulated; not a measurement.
{"formula": "TiPd8Cu2", "space_group": "C2/m", "property": "Bader charges", "method": {"name": "r²SCAN, with Bader's analysis of the density", "program": "our DFT code", "known_error": "In our tests on over 100 crystals, our DFT code's and VASP's mean charges of an element differed by 0.01 e in the median, and by about 0.3 e at most, in perchlorates, where our DFT code's match a calculation with all the electrons."}, "notes": ["Sites are numbered by element in the order of the structure's list, and are given only where an element's atoms differ by 0.05 e or more.", "A Bader charge is not an oxidation state: in a salt it's usually smaller, and in an alloy it also counts how the atoms share the space.", "Our own script averages the atoms' charges, and gives any maximum of the density on a bond between two like atoms of a non-metal or metalloid to those atoms.", "Electrons between the atoms, as in an electride, count as an atom's unless the density has a maximum there."], "structure": {"cell": {"a": 13.701, "b": 3.937, "c": 6.095, "beta": 106.5}, "sites": [["Ti", "2a", 0, 0, 0], ["Pd", "4i", 0.0959, 0, 0.4535], ["Pd", "4i", 0.1805, 0, 0.9166], ["Pd", "4i", 0.3609, 0, 0.8104], ["Pd", "4i", 0.4546, 0, 0.2688], ["Cu", "4i", 0.2736, 0, 0.3629]], "relaxed_in": "r²SCAN", "starting_structure": "a calculated one from the Alexandria database"}, "values": {"mean_charges_e": {"Ti": 1.62, "Pd": -0.27, "Cu": 0.25}, "charges_of_unlike_sites_e": {"Pd1": -0.24, "Pd2": -0.23, "Pd3": -0.31, "Pd4": -0.28}, "mean_basin_volumes_Å3": {"Ti": 9.3, "Pd": 15.7, "Cu": 11.5}}, "ground_state": {"method": "r²SCAN", "program": "our DFT code", "energy_above_hull_meV_per_atom": 20, "magnetic_order": "none"}, "run_times": {"this_property": ["Our DFT code, r²SCAN single point with Bader charges (11 atoms, 600 k-points): 23 s on 16 vCPUs (AMD EPYC)."]}}